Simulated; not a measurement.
{"formula": "CaSnSe2", "space_group": "P4/mmm", "property": "Bader charges", "method": {"name": "r²SCAN+rVV10, with Bader's analysis of the density", "program": "our DFT code", "known_error": "In our tests on over 100 crystals, our DFT code's and VASP's mean charges of an element differed by 0.01 e in the median, and by about 0.3 e at most, in perchlorates, where our DFT code's match a calculation with all the electrons."}, "notes": ["Sites are numbered by element in the order of the structure's list, and are given only where an element's atoms differ by 0.05 e or more.", "A Bader charge is not an oxidation state: in a salt it's usually smaller, and in an alloy it also counts how the atoms share the space.", "Our own script averages the atoms' charges, and gives any maximum of the density on a bond between two like atoms of a non-metal or metalloid to those atoms.", "Electrons between the atoms, as in an electride, count as an atom's unless the density has a maximum there.", "The values leave out spin–orbit coupling.", "The remaining notes are on the crystal's structure and ground state.", "The ground state's two gaps alone don't show whether spin–orbit coupling has inverted the bands."], "caution": "The crystal's structure or ground state is in some doubt; see the notes after the results.", "values": {"mean_charges_e": {"Ca": 1.51, "Sn": 0.9, "Se": -1.2}, "charges_of_unlike_sites_e": {"Se1": -1.11, "Se2": -1.3}, "mean_basin_volumes_Å3": {"Ca": 14.1, "Sn": 23.2, "Se": 34.1}}, "structure": {"cell": {"a": 4.21, "c": 5.959}, "sites": [["Ca", "1a", 0, 0, 0], ["Sn", "1d", 0.5, 0.5, 0.5], ["Se", "1b", 0, 0, 0.5], ["Se", "1c", 0.5, 0.5, 0]], "relaxed_in": "r²SCAN+rVV10", "starting_structure": "a calculated one, made by putting other elements into a structure from the Materials Project or the Crystallography Open Database and relaxing it with the learned potential PET-OMat"}, "ground_state": {"method": "r²SCAN+rVV10", "program": "our DFT code", "energy_above_hull_meV_per_atom": 24, "magnetic_order": "none"}, "notes_on_the_results": {"notes": ["The remaining notes are on the crystal's structure and ground state.", "The ground state's bands, in r²SCAN+rVV10, touch or overlap only slightly, and that functional can close a real gap."]}, "run_times": {"this_property": ["Our DFT code, r²SCAN+rVV10 single point with Bader charges (4 atoms, 392 k-points): 8 s on 4 vCPUs (AMD EPYC)."]}}